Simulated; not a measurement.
{"formula": "V4FeRh", "space_group": "P4/mmm", "property": "orbital make-up of the electronic states", "method": {"name": "r²SCAN, with Löwdin's projections of the states", "program": "our DFT code", "known_error": "In our tests on 61 crystals, our DFT code and VASP agreed within 0.05 eV on a centre and 1 point on a share nine times in ten, but another choice of orbitals often changes a share by 10 to 60% of itself, and typically moves a centre by 0.1 eV, or by 0.3 for an early metal's d and 0.7 for a metal's p."}, "notes": ["Our DFT code projects the states on free atoms' orbitals, made orthogonal by Löwdin's method, and our own script averages over energy, so counts and shares are approximate.", "A shell's centre is the mean energy of the middle 80% of its filled states, over all its element's atoms, and its marks are the means around their 10% and 90% points. Its count includes its share of the bonds, so a formally empty shell has one too.", "Energies are from the Fermi level, and states are counted down to −12 eV, or −17 for V 3d. A shell may have gaps between its marks, so its centre is a mean and needn't be a level. Weight in a distant band can pull a mark far out, and the centre too.", "Densities of states are of both spins, and are converged to about 5%, except beside narrow peaks and in dips. Those at the Fermi level are averaged over about 0.1 eV, so beside a steep edge they take in its tail.", "The rest of the states lies in shells that aren't named, such as most elements' outer s, or in no orbital, as between the atoms. Most metals' empty p shells aren't projected on, so their neighbours' counts and shares take in part of that weight.", "The remaining notes are on the crystal's structure and ground state.", "r²SCAN puts the magnetic metals Cr, Fe and Co too low in energy beside many of their compounds, so one that has been made can seem unstable, most of all where that element is among its competing phases.", "r²SCAN can give a metal moments that are too large, or that the real one lacks, and can choose the wrong order."], "values": {"filled_shells": {"V 3d": {"electrons_per_atom": 3.9, "centre_eV": -1.95, "lower_mark_eV": -4.1, "upper_mark_eV": -0.5}, "Fe 3d": {"electrons_per_atom": 6.7, "centre_eV": -2.94, "lower_mark_eV": -4.2, "upper_mark_eV": -1.2}, "Rh 4d": {"electrons_per_atom": 8.3, "centre_eV": -3.75, "lower_mark_eV": -5.1, "upper_mark_eV": -1.8}}, "states_at_the_fermi_level_per_eV_per_atom": 0.76, "mean_states_per_eV_per_atom_in_ranges_from_the_fermi_level": {"−1.5 to 0 eV": 1.0, "−0.3 to 0 eV": 0.83, "0 to 0.3 eV": 0.67, "0 to 1.5 eV": 1.27}, "shares_at_the_fermi_level_percent": {"V 3d": 76, "Rh 4d": 9, "Fe 3d": 5, "the rest": 10}, "states_at_the_fermi_level_per_eV_per_atom_of_its_element": {"V 3d": 0.87, "Fe 3d": 0.23, "Rh 4d": 0.42}}, "structure": {"cell": {"a": 2.97, "c": 8.973}, "sites": [["V", "2g", 0, 0, 0.3257], ["V", "2h", 0.5, 0.5, 0.1614], ["Fe", "1a", 0, 0, 0], ["Rh", "1d", 0.5, 0.5, 0.5]], "relaxed_in": "r²SCAN", "starting_structure": "a calculated one from the Alexandria database"}, "ground_state": {"method": "r²SCAN", "program": "our DFT code", "energy_above_hull_meV_per_atom": 71, "magnetic_order": "ferrimagnetic"}, "notes_on_the_results": {"notes": ["Within 1.5 eV of the Fermi level the density of states, per eV and atom and averaged over about 0.1 eV, is highest (1.79) at the lower end of that range. Within 1.5 eV of the Fermi level it is lowest (0.60) at −0.45 eV."]}, "run_times": {"this_property": ["Our DFT code, r²SCAN single point with density of states (6 atoms, 576 k-points, 3,872-point k-mesh for the density of states, spin-polarised): 26 s on 16 vCPUs (AMD EPYC)."]}}